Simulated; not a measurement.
{"formula": "YFeC", "space_group": "Imma", "property": "magnetic moments under pressure", "method": {"name": "r²SCAN, from cells of slightly less and more volume with the shape and atoms relaxed, at 0 K", "program": "dft", "known_error": "In our tests of r²SCAN on three strongly magnetic metals, the net moment's fall with pressure was within 12% of the measured one in two of them, but three times too small in YFe₂, and in 29 crystals whose d ln m/d ln V was 1 or more, another meta-GGA found no magnetic order in half, and typically differed by a factor of two in the rest."}, "notes": ["The remaining notes are on the crystal's structure and ground state.", "r²SCAN puts the magnetic metals Cr, Fe and Co too low in energy beside many of their compounds, so one that has been made can seem unstable, most of all where that element is among its competing phases.", "r²SCAN can give a metal moments that are too large, or that the real one lacks, and can choose the wrong order."], "caution": "Some of these results are doubtful; see the notes after them.", "values": {"log_moment_slope_with_log_volume": 1.76, "hydrostatic_bulk_modulus_GPa": 101}, "structure": {"cell": {"a": 3.759, "b": 5.005, "c": 10.114}, "sites": [["Y", "4e", 0, 0.25, 0.1033], ["Fe", "4e", 0, 0.25, 0.6706], ["C", "4e", 0, 0.25, 0.8589]], "relaxed_in": "r²SCAN", "starting_structure": "a calculated one from the Alexandria database"}, "ground_state": {"method": "r²SCAN", "program": "dft", "energy_above_hull_meV_per_atom": 124, "magnetic_order": "antiferromagnetic"}, "notes_on_the_results": {"notes": ["With 2% less and more volume (steps of 0.02 in ln V), and the shape and atoms relaxed, in the same magnetic order, the pressure changes by +2.03 and −2.01 GPa, which is a bulk modulus of 101 GPa. Each 1% of volume changes a by 0.31%, b by 0.34% and c by 0.35%.", "The integral of the spin density's size, which is 0.98 μB per atom, changes by −4.01% when squeezed and by +3.03% when stretched, so d ln m/d ln V is 1.76.", "Its elastic constants didn't settle whether the structure is mechanically stable, and these results are for it with its symmetry kept.", "The remaining notes are on the crystal's structure and ground state.", "Another structure of this formula, one built by analogy with a form of YCoC, in space group P4_2/mmc, lies 92 meV per atom below the crystal."]}, "run_times": {"this_property": ["r²SCAN relaxation in a fixed cell, 8 runs (6 atoms, 960 k-points, spin-polarised): from 21 s (2 steps) to 32 s (4 steps) on 16 vCPUs (AMD EPYC), summing to 3.4 min."]}}